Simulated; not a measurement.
{"formula": "CuPdO2", "space_group": "Pmna", "property": "dielectric response", "method": {"name": "r²SCAN finite displacements for the vibrations and the Born charges, by forces and Berry phases, and HSE06 perturbation theory for the electronic permittivity, at 0 K, in its magnetic order", "program": "our DFT code", "known_error": "In our tests of this method on magnetic insulators in which HSE06 gave a value, most of them with a U, the electronic permittivity was typically 5% from the measured one (12 crystals, whose mean errors reached 10%), and the static one typically 7% (15, many measured at room temperature, whose mean errors reached 21%)."}, "notes": ["Perturbation theory here doesn't take r²SCAN with spin, so the electronic permittivity is HSE06's, on the same structure.", "The indices and the reflectance, at normal incidence, hold well below the gap and above the vibrations, and the polarisability is by Clausius and Mossotti's relation. A single permittivity is a mean over directions, and the single index and the reflectance follow from the mean electronic permittivity. The principal indices are listed lowest first, and the birefringence is their spread.", "Tensors have x along a and y in the plane of a and b, and a Born tensor is that of the atom at its site's listed position, with a row for each direction of the field.", "The listed frequencies are harmonic, at Γ and transverse, with each degenerate set given once. Stability away from Γ wasn't calculated.", "The remaining notes are on the crystal's structure and ground state.", "r²SCAN can choose the wrong magnetic order, or give one to a crystal that really has none."], "caution": "Some of these results are doubtful; see the notes after them.", "structure": {"cell": {"a": 5.247, "b": 4.184, "c": 4.214}, "sites": [["Cu", "2a", 0, 0, 0], ["Pd", "2c", 0.5, 0.5, 0], ["O", "4g", 0.25, 0.2333, 0.25]], "relaxed_in": "r²SCAN", "starting_structure": "a calculated one from the Materials Project"}, "values": {"static_permittivity": 9.0, "electronic_permittivity": 6.35, "ionic_permittivity": 2.65, "refractive_index": 2.52, "principal_refractive_indices": [2.416, 2.492, 2.644], "birefringence": 0.229, "reflectance_below_the_gap": 0.186, "electronic_polarisability_Å3_per_formula_unit": 7.07, "static_permittivity_tensor": [[8.89, 0, 0], [0, 8.85, 0], [0, 0, 9.27]], "electronic_permittivity_tensor": [[6.99, 0, 0], [0, 5.84, 0], [0, 0, 6.21]], "born_charges_e": [{"site": "Cu", "mean": 2.16, "tensor": [[2.12, 0, 0], [0, 2.29, 0.99], [0, 0.94, 2.05]]}, {"site": "Pd", "mean": 1.23, "tensor": [[1.51, 0, 0], [0, 1.01, -1.77], [0, -2.03, 1.16]]}, {"site": "O", "mean": -1.69, "tensor": [[-1.81, 0, 0.25], [0, -1.65, 0], [0.47, 0, -1.6]]}], "infrared_active_frequencies_cm-1": [112, 155, 170, 177, 209, 249, 328, 515, 542, 547, 599, 632], "permittivity_that_each_adds": [0.26, 0.12, 0.15, 0.3, 0.14, 0.08, 0.07, 0.01, 0.51, 0.52, 0.48, 0.01], "other_optical_frequencies_cm-1": [210, 299, 342, 399, 477, 487, 503, 514, 630], "highest_polar_longitudinal_frequency_cm-1": 659}, "ground_state": {"method": "r²SCAN", "program": "our DFT code", "energy_above_hull_meV_per_atom": 0, "magnetic_order": "antiferromagnetic"}, "notes_on_the_results": {"notes": ["Of the 2.65 that the ions add to the mean permittivity, 0.52 comes from the vibration at 547 cm⁻¹ (kinetic energy 81% O and 12% Pd), 0.51 from that at 542 cm⁻¹ (81% O and 15% Pd) and 0.48 from that at 599 cm⁻¹ (84% O and 11% Pd). The lowest vibration that adds 0.1 or more is at 112 cm⁻¹ (68% Cu and 32% Pd), and adds 0.26. The polar vibrations' mean frequency, weighted by what each adds and taken over inverse squares, is 228 cm⁻¹.", "The lowest optical vibration's kinetic energy is 68% Cu and 32% Pd, and the highest one's 93% O.", "Where the gap without exact exchange is narrow or closed, as it is here, HSE06's electronic permittivity can be far off.", "Whether it has a gap depends on its magnetic state, since it is a metal in at least one other that was tried.", "The structure's symmetry forbids piezoelectricity.", "For comparison, the crystal was relaxed again and calculated wholly in PBEsol, with a U of 7 eV on Cu. Its volume there is 0.3% smaller. Its gap on the k-mesh is then 0.87 eV. That gives a mean electronic permittivity of 11.56 and a static one of 14.5, with the lowest vibration at 95 cm⁻¹. That relaxation, and any run in PBEsol with phonons or Berry phases, count in this record's times, but not in its values.", "The remaining notes are on the crystal's structure and ground state.", "Only estimates put some other structures of this formula higher, so one may still be lower. They rest partly on a stored DFT result in VASP's r²SCAN, shifted by a fit to the scale of our DFT code's r²SCAN, and partly on a structure that a learned potential relaxed, and DFT didn't.", "Without a U, the gap in r²SCAN of a compound with moments on an open d shell can be several times too narrow."]}, "run_times": {"this_property": ["Our DFT code, r²SCAN finite-difference Γ-point phonons with their ground state (16 atoms, 120 k-points, spin-polarised): 3.4 min on 16 vCPUs (AMD EPYC).", "Our DFT code, r²SCAN single point with Berry-phase polarisation, 8 runs (16 atoms, 315 k-points, spin-polarised): 16 to 59 s each on 16 vCPUs (AMD EPYC), summing to 5.8 min.", "Our DFT code, HSE06 single point (16 atoms, 48 k-points, spin-polarised): 36 s on 16 vCPUs (AMD EPYC).", "Our DFT code, HSE06 DFPT permittivity and Born charges with their ground state (16 atoms, 48 k-points, further k-points of its own for the field's response, spin-polarised): 4.1 min on 32 vCPUs (AMD EPYC).", "Our DFT code, PBEsol+U single point, 6 runs (16 atoms, spin-polarised): from 8 s (36 k-points, light settings) to 35 s (256 k-points) on 4 vCPUs (AMD EPYC), summing to 1.8 min.", "Our DFT code, PBEsol+U search for the lowest filling of the orbitals, 2 runs (16 atoms, 18 k-points, spin-polarised, light settings): 6 to 11 s each on 4 vCPUs (AMD EPYC).", "Our DFT code, PBEsol+U relaxation (16 atoms, 48 k-points, spin-polarised, 5 steps): 21 s on 4 vCPUs (AMD EPYC).", "Our DFT code, PBEsol+U relaxation (16 atoms, 108 k-points, spin-polarised, 2 steps): 12 s on 16 vCPUs (AMD EPYC).", "Our DFT code, PBEsol+U single point with band energies, 2 runs (16 atoms, 210 k-points, spin-polarised): 15 s (bands at 32 k-points) and 21 s (bands at 138 k-points) on 16 vCPUs (AMD EPYC).", "Our DFT code, PBEsol+U single point with band energies (16 atoms, 210 k-points, bands at 17 k-points, spin-polarised): 29 s on 4 vCPUs (AMD EPYC).", "Our DFT code, PBEsol+U DFPT Γ-point phonons, permittivity and Born charges with their ground state (16 atoms, 120 k-points, further k-points of its own for the field's response, spin-polarised): 2.6 min on 16 vCPUs (AMD EPYC).", "Together these used 5.9 vCPU-hours."]}}